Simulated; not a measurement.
{"formula": "Ba8SrMg2", "space_group": "C2/m", "property": "electric field gradients and quadrupole couplings", "method": {"name": "r²SCAN", "program": "dft", "known_error": "In our tests on 74 crystals, none a known magnet or with a U, 83 quadrupole couplings lay typically 10% from the measured ones, but small ones can be far off, and in four salts with nearly degenerate d orbitals Fe's Mössbauer splittings were mostly 1.6 to 3 times too large."}, "notes": ["The gradients are for atoms at rest. Vzz is the tensor's principal value of largest size. A coupling is the size of eQVzz/h, for the isotope's tabulated quadrupole moment Q (Stone, IAEA, INDC(NDS)-0833, 2021). A site's number counts its element's sites in the structure's order."], "caution": "Some of these results are doubtful; see the notes after them.", "structure": {"cell": {"a": 20.601, "b": 6.448, "c": 10.098, "beta": 113.35}, "sites": [["Ba", "4i", 0.1205, 0, 0.4818], ["Ba", "4i", 0.1904, 0, 0.9505], ["Ba", "4i", 0.34, 0, 0.758], ["Ba", "4i", 0.4451, 0, 0.2686], ["Sr", "2a", 0, 0, 0], ["Mg", "4i", 0.2799, 0, 0.3446]], "relaxed_in": "r²SCAN", "starting_structure": "a calculated one from the Alexandria database"}, "values": {"sites": {"Ba1": {"Vzz_1e21_V_per_m2": 3.0, "asymmetry": 0.67, "isotope": "137Ba", "quadrupole_coupling_size_MHz": 17.1, "highest_NQR_line_MHz": 9.2}, "Ba2": {"Vzz_1e21_V_per_m2": -6.32, "asymmetry": 0.37, "isotope": "137Ba", "quadrupole_coupling_size_MHz": 36.1, "highest_NQR_line_MHz": 18.4}, "Ba3": {"Vzz_1e21_V_per_m2": 5.1, "asymmetry": 0.25, "isotope": "137Ba", "quadrupole_coupling_size_MHz": 29.1, "highest_NQR_line_MHz": 14.7}, "Ba4": {"Vzz_1e21_V_per_m2": -4.05, "asymmetry": 0.03, "isotope": "137Ba", "quadrupole_coupling_size_MHz": 23.1, "highest_NQR_line_MHz": 11.6}, "Sr": {"Vzz_1e21_V_per_m2": 2.4, "asymmetry": 0.72, "isotope": "87Sr", "quadrupole_coupling_size_MHz": 17.7, "highest_NQR_line_MHz": 2.82}, "Mg": {"Vzz_1e21_V_per_m2": -0.53, "asymmetry": 0.54, "Vzz_axis": "along b", "isotope": "25Mg", "quadrupole_coupling_size_MHz": 2.57, "highest_NQR_line_MHz": 0.733}}}, "ground_state": {"method": "r²SCAN", "program": "dft", "energy_above_hull_meV_per_atom": 48, "magnetic_order": "ferromagnetic", "kind_of_order_is_decided_in_this_method": false}, "notes_on_the_results": {"notes": ["The run for the nuclei lost most of the crystal's weak moments, so its values aren't those of the magnetic state.", "At Ba1, Ba2, Ba3, Ba4 and Sr, a coarser mesh of k-points may change the gradient by up to a quarter, or by 0.04 × 10²¹ V/m² where it is small.", "The remaining notes are on the crystal's structure and ground state.", "The magnetic order is undecided, since the lowest states are too close to rank with confidence. DFT often gives a metal weak moments that the real one lacks, so this one's may not be real."]}, "run_times": {"this_property": ["r²SCAN single point with electric field gradients, 2 runs (11 atoms, spin-polarised): 4.7 min (160 k-points) and 8.4 min (360 k-points) on 16 vCPUs (AMD EPYC)."]}}